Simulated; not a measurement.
{"step": "CHNH2* → CHNH* + H*", "face": "TiN(100)", "about": "Part of a network of reactions for the thermal atomic layer deposition of TiN on itself. The slab was cut from the crystal at rev-vdW-DF2's lattice (a = 4.230 Å), and is 6.4 Å thick, with its lowest 50% of atoms held and N and Ti outermost. In rev-vdW-DF2 it had the lowest surface energy of 6 endings with the film's own formula, of 6 low-index faces that aren't polar, each in its smallest cell. In rev-vdW-DF2's tests of this slab with Cl, CO and an adatom, a finer k-mesh than the energies' moved an energy of adsorption by up to 0.03 eV (1.4%), a wider cell (where the site was the same) by 0.010 eV (0.5%), and more held layers by 0.12 eV (6.2%), where the percentages are of those energies' mean size. Its low work function can bring the program's warning of density in the vacuum, but 7.5 Å more vacuum moved the energies of NH₃, NH₂ and Br by under 0.001 eV (0.1% of their binding). Vibrations are taken on a rigid slab, so by the reduced mass the stretch of a bond to one of its N, other than H's, can be a quarter or more too low.", "method": "Plane-wave PAW DFT in our DFT code. rev-vdW-DF2 made the structures and vibrations, from starts that learned potentials proposed, and r²SCAN+rVV10, optB88-vdW and RPBE are single points on those structures. optB88-vdW is close kin to rev-vdW-DF2, so their agreement shows little, and RPBE has no dispersion, so it binds large fragments too weakly. A star marks what is adsorbed. Each fragment is alone in its cell on a clean face, where a film that grows is crowded and rough. Energies are electronic, with no zero-point energy unless they say so. The slab is Ti48N48, with its lowest 48 atoms held, in a cell of 1.07 nm² by 22.5 Å, with a dipole correction. Its k-mesh is 2×2 shifted for structures and 3×3 for energies, which are extrapolated from a Gaussian smearing of 0.2 eV. Each energy had a search for lower electronic states. rev-vdW-DF2's also tested for a magnet, and the other methods have spin only where it found one. Wavenumbers are with the slab held still, so by the reduced mass the stretch of a bond to one of its atoms is too low, by up to about half where that atom is much the lighter. Reactants and products are each at their lowest found, and apart, from runs that aren't among those timed here. Atoms count as bonded within 1.22 times the sum of their covalent radii plus 0.1 Å, and hollows of different stacking aren't told apart.", "search": "The learned potential PET-MAD began 18 scans and 40 guesses with the bonds half made, and refined the lowest, which it also tried at 24 other places. Another learned potential climbed from 32 copies of the lowest tops. DFT tried 2 of the lowest paths, and a lower one may exist. Moves between sites and conformers are taken to be faster than the step. One calculator jumped between all these structures, which is the likely cause of any warning on its trajectory's energy.", "known_errors": ["Against 15 barriers of small molecules on Ru, Rh, Ir and NiAl, derived from measurements (three are those of functionals that match molecular beams, one of them RPBE), the mean absolute error was 0.41 eV (46% of the mean size) in rev-vdW-DF2, 0.50 (55%) in r²SCAN+rVV10, 0.35 (39%) in optB88-vdW and 0.16 (18%) in RPBE. On average rev-vdW-DF2 put the 7 from the gas 0.56 eV (77%) too low, the 5 splittings on the surface 0.29 eV (31%) too low and the 3 recombinations 0.28 eV (22%) too high. In rev-vdW-DF2, 29 differences between them of over 0.2 eV (0.87 on average) were 58% off, and 86% had the right sign. So rev-vdW-DF2 missed our pass mark (0.2 eV and 25%, with differences under 50% off and 85% right in sign). RPBE met it. Trends between faces are barely tested. No measured case had a halogen, a precursor or a large ligand, or was on Mo or a silicide.", "A random 162 steps were searched again on PET-MAD alone, about three times as hard and from another seed. In rev-vdW-DF2 its top was over 0.1 eV lower (about 14% of a typical barrier) in 24, and that much higher in 11. Only 10 of the lower ones were converged saddles that lead to the products, and those were at most 0.5 eV lower.", "As a test of the program alone, VASP made r²SCAN+rVV10 single points on the same structures for 1099 steps of smaller fragments without spin. Its barriers differed from our DFT code's by a mean 0.004 eV (0.6% of their mean size), and by at most 0.03."], "outcome": "The top is a saddle that was converged on DFT's forces, with a negative curvature along its mode. DFT relaxations from its two sides gave the structures before and after it. Those could stop at 0.05 eV/Å, so either may be a shelf and no true minimum.", "top_above_the_reactants_eV": {"rev-vdW-DF2": 1.05, "r²SCAN+rVV10": 1.09, "optB88-vdW": 0.99, "RPBE": 0.8, "range": "0.29 eV, 30% of their mean size (0.10 eV without RPBE)"}, "reaction_energy_eV": {"rev-vdW-DF2": 0.29, "r²SCAN+rVV10": 0.1, "optB88-vdW": 0.08, "RPBE": 0.05, "range": "0.24 eV, 185% of their mean size (0.21 eV without RPBE)", "signs": "agree"}, "rates": {"about": "By transition-state theory, at kT/h over the highest in free energy of the top and the two sides, with no tunnelling, diffusion or count of equivalent paths. Where two fragments meet, a constant is per site, and is to be multiplied by both coverages. The adsorbate's atoms vibrate harmonically on a rigid slab, with imaginary modes and those under 50 cm⁻¹ raised to that, which understates the entropy of what is loosely bound.", "°C": [200, 300, 400], "forward": {"rev-vdW-DF2_zero_point_change_to_the_top_eV": -0.21, "rev-vdW-DF2_prefactor_over_the_top_at_300_°C_per_s": "7.4e+13", "log10_rate_constant_per_s": {"rev-vdW-DF2": [4.8, 6.5, 7.7], "r²SCAN+rVV10": [4.3, 6.1, 7.3], "optB88-vdW": [5.4, 7.0, 8.1], "RPBE": [7.4, 8.6, 9.5], "range": [3.1, 2.5, 2.2], "range_without_RPBE": [1.1, 0.9, 0.8]}}, "backward": {"rev-vdW-DF2_zero_point_change_to_the_top_eV": 0.0, "rev-vdW-DF2_prefactor_over_the_top_at_300_°C_per_s": "1.8e+13", "log10_rate_constant_per_s": {"rev-vdW-DF2": [5.1, 6.5, 7.5], "r²SCAN+rVV10": [2.6, 4.5, 5.8], "optB88-vdW": [3.5, 5.2, 6.4], "RPBE": [5.2, 6.6, 7.6], "range": [2.6, 2.1, 1.8], "range_without_RPBE": [2.5, 2.0, 1.7]}}}, "in_rev-vdW-DF2": {"apart": {"CHNH2*": "C to 1 N and 1 Ti; N to 1 Ti", "CHNH*": "C to 1 Ti; N to 1 Ti", "H*": "H to 1 Ti"}, "along_the_path": {"before": {"eV_against_the_top_on_the_structures_mesh": -0.62, "parting_N3–H4_Å": 1.02, "bonded": "C to 1 Ti"}, "top": {"eV_against_the_top_on_the_structures_mesh": 0.0, "parting_N3–H4_Å": 1.4, "bonded": "C to 1 Ti; H to 1 N"}, "after": {"eV_against_the_top_on_the_structures_mesh": -0.03, "parting_N3–H4_Å": 1.65, "bonded": "C to 1 Ti; H to 1 N"}}, "at_the_top": {"bonds_to_the_slab_Å": {"C1–Ti(s)": [2.22], "H4–N(s)": [1.22]}, "own_bonds_Å": {"C1–H2": 1.11, "C1–N3": 1.3, "N3–H5": 1.03}, "bader_charge_e": -0.11, "bader_charges_e": {"C1": 0.32, "H2": -0.01, "N3": -1.21, "H4": 0.46, "H5": 0.33}, "work_function_eV": {"clean": 3.17, "with_it": 2.98}, "d_band_centre_of_the_bonded_atoms_when_clean_eV": 0.79, "largest_move_of_a_slab_atom_Å": 0.17, "wavenumbers_cm-1": "859i 63 165 182 366 539 577 989 1089 1115 1327 1375 1474 2843 3258", "structure_Å": "C1 0.00 0.00 2.18; H2 -0.15 0.73 3.01; N3 0.25 -1.22 2.54; H4 0.37 -1.83 1.28; H5 0.30 -1.46 3.54; Ti(s) -0.07 0.33 -0.01; N(s) 0.37 -1.87 0.06"}}, "run_times": ["a search for a fragment's poses with the learned potential PET-MAD (101 atoms): 156 s on 16 vCPUs (Intel Xeon).", "a search for a step's saddles with the learned potential PET-MAD (101 atoms): 756 s on 16 vCPUs (Intel Xeon).", "rev-vdW-DF2 search for a saddle and its ends in our DFT code, with the learned potential PET-MAD choosing the steps (101 atoms): 466 s on 16 vCPUs (AMD EPYC).", "rev-vdW-DF2 relaxation of a slab in our DFT code (96 atoms): 72 s on 16 vCPUs (Intel Xeon).", "rev-vdW-DF2 single point on a slab in our DFT code, with a search for lower electronic states, 3 runs (96 to 101 atoms): 50 to 580 s each on 16 vCPUs (AMD EPYC, Intel Xeon).", "r²SCAN+rVV10 single point on a slab in our DFT code, with a search for lower electronic states, 2 runs (96 to 101 atoms): 119 to 131 s each on 16 vCPUs (AMD EPYC).", "optB88-vdW single point on a slab in our DFT code, with a search for lower electronic states, 2 runs (96 to 101 atoms): 46 to 105 s each on 16 vCPUs (AMD EPYC, Intel Xeon).", "RPBE single point on a slab in our DFT code, with a search for lower electronic states, 2 runs (96 to 101 atoms): 47 to 48 s each on 16 vCPUs (AMD EPYC, Intel Xeon).", "searches for saddles and their ends with a learned potential, and not DFT (101 atoms): 6 s on one shared H100.", "rev-vdW-DF2 force constants of an adsorbate by finite differences in our DFT code (101 atoms): 591 s on 16 vCPUs (Intel Xeon)."]}